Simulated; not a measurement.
{"formula": "KNa3(SeO3)2", "space_group": "P-3", "property": "effective masses", "method": {"name": "r²SCAN without spin–orbit coupling or phonons, as the bare bands' conductivity masses, averaged over each edge's carriers at 300 K", "program": "The DFT code and BoltzTraP2 26.3.1", "known_error": "We have no test on bands as narrow as its holes', whose masses depend strongly on the functional, and whose real carriers often hop as small polarons, while in our tests the electrons' masses of 12 semiconductors were 8% off HSE06's."}, "notes": ["A carrier's mass is the harmonic mean over directions.", "The distance to the next band is the least at one k-point, among the states within 0.1 eV of the edge.", "Coordinates of k are in the reciprocal axes of the conventional cell.", "The remaining notes are on the crystal's structure and ground state.", "The gap in r²SCAN is typically 20 to 30% too narrow, by our tests."], "structure": {"cell": {"a": 5.666, "c": 6.77}, "sites": [["K", "1a", 0, 0, 0], ["Na", "1b", 0, 0, 0.5], ["Na", "2d", "1/3", "2/3", 0.3851], ["Se", "2d", "1/3", "2/3", 0.8172], ["O", "6g", 0.0851, 0.3796, 0.7084]], "relaxed_in": "r²SCAN", "starting_structure": "a calculated one, made by putting other elements into a structure from the Materials Project or the Crystallography Open Database and relaxing it with the learned potential PET-OMat"}, "values": {"electron_mass_mₑ": 1.3, "electron_masses_by_direction_mₑ": {"in the ab plane": 1.2, "along c": 1.5}, "electron_density_of_states_mass_mₑ": 2.0, "effective_density_of_conduction_states_at_300_K_per_cm3": 7.2e+19, "conduction_bottom_at": "near k = (0.66, −0.33, 0.2)", "distance_to_the_next_conduction_band_eV": 0.68, "hole_mass_mₑ": 5.3, "hole_masses_by_direction_mₑ": {"in the ab plane": 5.8, "along c": 4.4}, "hole_density_of_states_mass_mₑ": 4.8, "effective_density_of_valence_states_at_300_K_per_cm3": 2.7e+20, "valence_top_at": "A", "distance_to_the_next_valence_band_eV": 0.53}, "ground_state": {"method": "r²SCAN", "program": "dft", "energy_above_hull_meV_per_atom": 21, "magnetic_order": "none"}, "run_times": {"this_property": ["r²SCAN single point with band energies, 2 runs (12 atoms, 4×4×4 k-mesh): 7 s (bands at 1 k-point) and 12 s (bands at 52 k-points) on 4 vCPUs (Intel Xeon).", "r²SCAN single point with band energies, 4 runs (12 atoms, 4×4×4 k-mesh): from 7 s (bands at 285 k-points) to 13 s (bands at 320 k-points) on 16 vCPUs (Intel Xeon), summing to 39 s.", "BoltzTraP2, band interpolation and Boltzmann transport (12 atoms, 4 bands, 498 irreducible k-points): 6 s on 4 vCPUs (Intel Xeon).", "Together these used 12 vCPU-minutes."]}}